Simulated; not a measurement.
{"formula": "Li7CuSi2", "space_group": "Pnma", "property": "Bader charges", "method": {"name": "r²SCAN, with Bader's analysis of the density", "program": "our DFT code", "known_error": "In our tests on over 100 crystals, our DFT code's and VASP's mean charges of an element differed by 0.01 e in the median, and by about 0.3 e at most, in perchlorates, where our DFT code's match a calculation with all the electrons."}, "notes": ["Sites are numbered by element in the order of the structure's list, and are given only where an element's atoms differ by 0.05 e or more.", "A Bader charge is not an oxidation state: in a salt it's usually smaller, and in an alloy it also counts how the atoms share the space.", "Our own script averages the atoms' charges, and gives any maximum of the density on a bond between two like atoms of a non-metal or metalloid to those atoms.", "Electrons between the atoms, as in an electride, count as an atom's unless the density has a maximum there."], "values": {"mean_charges_e": {"Li": 0.84, "Cu": -1.07, "Si": -2.42}, "charges_of_unlike_sites_e": {"Si1": -2.4, "Si2": -2.45}, "mean_basin_volumes_Å3": {"Li": 3.9, "Cu": 28.4, "Si": 47.1}}, "structure": {"cell": {"a": 7.936, "b": 4.43, "c": 17.042}, "sites": [["Li", "4c", 0.0196, 0.25, 0.122], ["Li", "4c", 0.1111, 0.25, 0.9598], ["Li", "4c", 0.1522, 0.25, 0.8131], ["Li", "4c", 0.1898, 0.25, 0.2574], ["Li", "4c", 0.3577, 0.25, 0.1206], ["Li", "4c", 0.4464, 0.25, 0.9681], ["Li", "4c", 0.4769, 0.25, 0.8183], ["Cu", "4c", 0.2747, 0.25, 0.5384], ["Si", "4c", 0.1951, 0.25, 0.4088], ["Si", "4c", 0.3164, 0.25, 0.6711]], "relaxed_in": "r²SCAN", "starting_structure": "a calculated one from the Materials Project"}, "ground_state": {"method": "r²SCAN", "program": "our DFT code", "energy_above_hull_meV_per_atom": 3, "magnetic_order": "none"}, "run_times": {"this_property": ["Our DFT code, r²SCAN single point with Bader charges (40 atoms, 160 k-points): 36 s on 16 vCPUs (AMD EPYC)."]}}